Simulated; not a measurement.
{"step": "Rh(CH3C(O)CHC(CH2)O)(C2H4)2* → Rh(C2H4)2* + CH3C(O)CHC(CH2)O*", "face": "Rh(100)", "about": "Part of a network of reactions for the thermal atomic layer deposition of Rh on itself. The slab was cut from the crystal at rev-vdW-DF2's lattice (a = 3.811 Å), and is 7.6 Å thick, with its lowest 60% of atoms held. In rev-vdW-DF2 its surface energy is 14% above that of the lowest face that was tried, (111). In rev-vdW-DF2's tests of this slab with Cl, CO and an adatom, a finer k-mesh than the energies' moved an energy of adsorption by up to 0.01 eV (0.6%), a wider cell (where the site was the same) by 0.007 eV (0.4%), and more held layers by 0.02 eV (1.1%), where the percentages are of those energies' mean size.", "method": "Plane-wave PAW DFT in our DFT code. rev-vdW-DF2 made the structures and vibrations, from starts that learned potentials proposed, and r²SCAN+rVV10, optB88-vdW and RPBE are single points on those structures. optB88-vdW is close kin to rev-vdW-DF2, so their agreement shows little, and RPBE has no dispersion, so it binds large fragments too weakly. A star marks what is adsorbed. Each fragment is alone in its cell on a clean face, where a film that grows is crowded and rough. Energies are electronic, with no zero-point energy unless they say so. The slab is Rh125, with its lowest 75 atoms held, in a cell of 1.82 nm² by 25 Å, with a dipole correction. Its k-mesh is 2×2 shifted for structures and 3×3 shifted for energies, which are extrapolated from a Gaussian smearing of 0.2 eV. Each energy had a search for lower electronic states. rev-vdW-DF2's also tested for a magnet, and the other methods have spin only where it found one. Wavenumbers are with the slab held still, so by the reduced mass the stretch of a bond to one of its atoms is too low, by up to about half where that atom is much the lighter. Reactants and products are each at their lowest found, and apart, from runs that aren't among those timed here. Atoms count as bonded within 1.22 times the sum of their covalent radii plus 0.1 Å, and hollows of different stacking aren't told apart.", "search": "The learned potential PET-MAD began 32 scans, and refined the lowest, which it also tried at 24 other places. Another learned potential climbed from 32 copies of the lowest tops. DFT tried 1 of the lowest paths, and a lower one may exist. Moves between sites and conformers are taken to be faster than the step. One calculator jumped between all these structures, which is the likely cause of any warning on its trajectory's energy.", "known_errors": ["Against 15 barriers of small molecules on Ru, Rh, Ir and NiAl, derived from measurements (three are those of functionals that match molecular beams, one of them RPBE), the mean absolute error was 0.41 eV (46% of the mean size) in rev-vdW-DF2, 0.50 (55%) in r²SCAN+rVV10, 0.35 (39%) in optB88-vdW and 0.16 (18%) in RPBE. On average rev-vdW-DF2 put the 7 from the gas 0.56 eV (77%) too low, the 5 splittings on the surface 0.29 eV (31%) too low and the 3 recombinations 0.28 eV (22%) too high. In rev-vdW-DF2, 29 differences between them of over 0.2 eV (0.87 on average) were 58% off, and 86% had the right sign. So rev-vdW-DF2 missed our pass mark (0.2 eV and 25%, with differences under 50% off and 85% right in sign). RPBE met it. Trends between faces are barely tested. No measured case had a halogen, a precursor or a large ligand, or was on Mo or a silicide.", "In all 26 whole reactions that were checked against tabulated enthalpies (of metal halides, carbonyls and RuO₄), all four methods put the way from the gaseous precursor to the film too far uphill, by a mean 1.6 to 1.9 eV a molecule (47% to 57% of the mean size). Their spread doesn't show this error, and how it's shared among the steps is unknown.", "A random 162 steps were searched again on PET-MAD alone, about three times as hard and from another seed. In rev-vdW-DF2 its top was over 0.1 eV lower (about 14% of a typical barrier) in 24, and that much higher in 11. Only 10 of the lower ones were converged saddles that lead to the products, and those were at most 0.5 eV lower.", "As a test of the program alone, VASP made r²SCAN+rVV10 single points on the same structures for 1099 steps of smaller fragments without spin. Its barriers differed from our DFT code's by a mean 0.004 eV (0.6% of their mean size), and by at most 0.03."], "outcome": "The top is a saddle that was converged on DFT's forces, with a negative curvature along its mode. DFT relaxations from its two sides gave the structures before and after it. Those could stop at 0.05 eV/Å, so either may be a shelf and no true minimum. The saddle's mode hardly changes the reacting Rh–O distance, so it's mainly another motion, such as a turn, a slide or an approach to the slab.", "top_above_the_reactants_eV": {"rev-vdW-DF2": 0.51, "r²SCAN+rVV10": 0.51, "optB88-vdW": 0.54, "RPBE": 0.53, "range": "0.03 eV, 6% of their mean size (0.03 eV without RPBE)"}, "reaction_energy_eV": {"rev-vdW-DF2": -0.67, "r²SCAN+rVV10": -0.76, "optB88-vdW": -0.59, "RPBE": -0.6, "range": "0.17 eV, 26% of their mean size (0.17 eV without RPBE)", "signs": "agree"}, "rates": {"about": "By transition-state theory, at kT/h over the highest in free energy of the top and the two sides, with no tunnelling, diffusion or count of equivalent paths. Where two fragments meet, a constant is per site, and is to be multiplied by both coverages. The adsorbate's atoms vibrate harmonically on a rigid slab, with imaginary modes and those under 50 cm⁻¹ raised to that, which understates the entropy of what is loosely bound.", "°C": [200, 300, 400], "forward": {"rev-vdW-DF2_zero_point_change_to_the_top_eV": -0.02, "rev-vdW-DF2_prefactor_over_the_top_at_300_°C_per_s": "1.6e+12", "log10_rate_constant_per_s": {"rev-vdW-DF2": [7.0, 8.0, 8.6], "r²SCAN+rVV10": [7.0, 7.9, 8.6], "optB88-vdW": [6.7, 7.7, 8.4], "RPBE": [6.8, 7.8, 8.4], "range": [0.3, 0.3, 0.2], "range_without_RPBE": [0.3, 0.3, 0.2]}}, "backward": {"rev-vdW-DF2_zero_point_change_to_the_top_eV": -0.03, "rev-vdW-DF2_prefactor_over_the_top_at_300_°C_per_s": "1.2e+13", "log10_rate_constant_per_s": {"rev-vdW-DF2": [0.8, 3.0, 4.5], "r²SCAN+rVV10": [-0.2, 2.1, 3.8], "optB88-vdW": [1.3, 3.4, 4.9], "RPBE": [1.3, 3.4, 4.8], "range": [1.5, 1.3, 1.1], "range_without_RPBE": [1.5, 1.3, 1.1]}}}, "in_rev-vdW-DF2": {"apart": {"Rh(CH3C(O)CHC(CH2)O)(C2H4)2*": "Rh to 4 Rh; C to 2 Rh; H to 1 Rh; C to 1 Rh (×3); O to 2 Rh", "Rh(C2H4)2*": "Rh to 4 Rh; C to 1 Rh (×2)", "CH3C(O)CHC(CH2)O*": "C to 1 Rh (×3); O to 2 Rh (×2)"}, "along_the_path": {"before": {"eV_against_the_top_on_the_structures_mesh": -0.4, "parting_Rh1–O18_Å": 2.31, "bonded": "Rh to 4 Rh; C to 2 Rh; H to 1 Rh; C to 1 Rh (×4); O to 1 Rh (×2)"}, "top": {"eV_against_the_top_on_the_structures_mesh": 0.0, "parting_Rh1–O18_Å": 2.79, "bonded": "Rh to 4 Rh; C to 2 Rh; H to 1 Rh; C to 1 Rh (×4); O to 1 Rh (×2)"}, "after": {"eV_against_the_top_on_the_structures_mesh": -0.08, "parting_Rh1–O18_Å": 2.87, "bonded": "Rh to 4 Rh; C to 2 Rh; H to 1 Rh; C to 1 Rh (×4); O to 1 Rh (×2)"}}, "at_the_top": {"bonds_to_the_slab_Å": {"Rh1–Rh(s)": [2.54, 2.59, 2.69, 2.71], "C5–Rh(s)": [2.12, 2.42], "H7–Rh(s)": [1.89], "C14–Rh(s)": [2.16], "C17–Rh(s)": [2.21], "O18–Rh(s)": [2.06], "C19–Rh(s)": [2.15], "C21–Rh(s)": [2.21], "O26–Rh(s)": [2.19]}, "own_bonds_Å": {"Rh1–C2": 2.15, "C2–C5": 1.47, "C5–H7": 1.16, "Rh1–C8": 2.2, "Rh1–C11": 2.17, "C8–C11": 1.4, "C14–C17": 1.48, "C17–O18": 1.33, "C17–C19": 1.46, "C19–C21": 1.48, "C21–C22": 1.52, "C21–O26": 1.32}, "bader_charge_e": -0.78, "bader_charges_e": {"Rh1": 0.29, "C2": -0.09, "C5": -0.17, "C8": -0.1, "C11": -0.09, "C14": -0.12, "C17": 0.6, "O18": -1.04, "C19": -0.1, "C21": 0.62, "C22": 0.02, "O26": -1.04}, "work_function_eV": {"clean": 5.37, "with_it": 4.62}, "d_band_centre_of_the_bonded_atoms_when_clean_eV": -1.69, "largest_move_of_a_slab_atom_Å": 0.15, "wavenumbers_cm-1": "76i 34 77 83 105 110 123 137 144 147 156 171 192 199 225 226 292 311 335 346 375 397 403 411 450 473 496 545 592 610 622 664 724 801 803 856 868 892 917 928 934 937 940 960 974 1003 1071 1110 1135 1159 1189 1215 1226 1261 1283 1294 1337 1369 1380 1387 1399 1407 1414 1483 2283 2912 2918 2954 2966 2984 2996 3014 3018 3027 3036 3056 3087 3110", "structure_Å": "Rh1 0.00 0.00 1.87; C2 -1.76 0.78 2.84; H3 -2.16 -0.20 3.14; H4 -1.43 1.39 3.69; C5 -2.57 1.54 1.88; H6 -2.60 2.62 2.08; H7 -3.66 1.13 1.89; C8 1.92 0.14 2.92; H9 2.35 -0.86 2.88; H10 2.55 0.94 2.52; C11 0.88 0.45 3.80; H12 0.68 1.49 4.07; H13 0.48 -0.31 4.48; C14 -3.25 -4.04 2.08; H15 -3.29 -5.05 2.50; H16 -3.97 -3.35 2.54; C17 -1.89 -3.46 2.02; O18 -1.78 -2.14 2.05; C19 -0.72 -4.33 2.07; H20 -0.90 -5.34 2.43; C21 0.71 -3.94 2.15; C22 1.58 -4.79 3.05; H23 1.40 -4.49 4.10; H24 1.35 -5.86 2.95; H25 2.64 -4.63 2.82; O26 1.14 -2.71 1.95; Rh(s) 1.30 1.20 0.05; Rh(s) 1.33 -1.56 0.09; Rh(s) -1.43 1.25 0.11; Rh(s) -1.41 -1.48 0.13; Rh(s) -4.12 1.17 0.05; Rh(s) -4.05 -4.23 0.09; Rh(s) -1.39 -4.26 0.02; Rh(s) 1.32 -4.30 0.06"}}, "notes": ["Whatever has over nine atoms other than H is in a wider cell than the rest. Each energy is taken against its own cell's clean slab."], "run_times": ["a search for a fragment's poses with the learned potential PET-MAD (151 atoms): 2,395 s on 16 vCPUs (Intel Xeon).", "a search for a step's saddles with the learned potential PET-MAD (151 atoms): 2,840 s on 16 vCPUs (Intel Xeon).", "rev-vdW-DF2 search for a saddle and its ends in our DFT code, with the learned potential PET-MAD choosing the steps, 2 runs (151 atoms): 2,743 to 3,900 s each on 16 vCPUs (Intel Xeon).", "rev-vdW-DF2 relaxation of a slab in our DFT code (125 atoms): 209 s on 16 vCPUs (Intel Xeon).", "a run of our DFT code that needed more memory, 2 runs (125 to 151 atoms): 314 to 912 s each on 16 vCPUs (AMD EPYC, Intel Xeon).", "rev-vdW-DF2 single point on a slab in our DFT code, with a search for lower electronic states, 2 runs (125 to 151 atoms): 871 to 1,073 s each on 32 vCPUs (Intel Xeon).", "r²SCAN+rVV10 single point on a slab in our DFT code, with a search for lower electronic states, 2 runs (125 to 151 atoms): 561 to 645 s each on 16 vCPUs (Intel Xeon).", "optB88-vdW single point on a slab in our DFT code, with a search for lower electronic states, 2 runs (125 to 151 atoms): 151 to 603 s each on 16 vCPUs (AMD EPYC, Intel Xeon).", "RPBE single point on a slab in our DFT code, with a search for lower electronic states, 2 runs (125 to 151 atoms): 285 to 309 s each on 16 vCPUs (Intel Xeon).", "rev-vdW-DF2 single point on a slab in our DFT code, with a search for lower electronic states (125 atoms): 210 s on 16 vCPUs (Intel Xeon).", "searches for saddles and their ends with a learned potential, and not DFT (151 atoms): 44 s on one shared H100.", "rev-vdW-DF2 force constants of an adsorbate by finite differences in our DFT code, 5 runs (151 atoms): 1,414 to 3,448 s each on 16 vCPUs (AMD EPYC, Intel Xeon)."]}